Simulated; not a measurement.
{"material": "amorphous SiO₂/largely crystalline HfO₂ with an oxide layer of 50% Al and 50% Zr", "family": "dipole layers between amorphous silica and largely crystalline hafnia", "design": {"dopant": "Al", "codopant": "Zr", "share": 50}, "added_cations_1e14_per_cm2": {"Al": 3.63, "Zr": 3.63}, "method": "Learned potentials made this structure. NEP89 quenched the two films, and PET-MAD relaxed them, and then, with every mass set to 25 u, melted the middle of the stack at 5000 K, held it at 3200 K for 4.5 ps, cooled it to 1400 K in 9 ps and then to 100 K, and relaxed it. r²SCAN at 500 eV (PAW, Γ point, dipole correction) then relaxed it for up to 12 steps, towards 0.12 eV/Å. Atoms tagged 0 stayed where the potentials put them, and those tagged 2 moved as one body. The undoped stacks' and crystalline oxides' values were calculated beforehand in the DFT code, with the same PAW files. A threshold shift is the vacuum step of a blank, which is the same stack with a layer of HfO₂, less this stack's.", "check_against_measurements": "This method missed its check: for six elements, differences between mean shifts were 0.32 V off, where 0.25 was allowed and predicting no change gives 0.44. That supports a large change's direction, and not its size. The other quantities are unchecked. Measured with Al alone, in other stacks: +40 mV for each 10¹⁴/cm² (Suarez-Segovia et al., IEEE Electron Device Letters), and +0.12 V for 0.56 nm of its oxide (Zheng et al., IEEE Transactions on Electron Devices, 2022). No measured shift was compared for Zr.", "limits": "There is no silicon channel, gate metal or fixed charge, and the layer was put at the interface by hand. The potentials have no explicit long-range electrostatics. PET-MAD's energies favour large dipoles more than r²SCAN's do, so it probably exaggerates differences between layers. The slab's free faces can set its gap. The melt's height is fixed by an assumed volume for each oxide, which the added thickness mostly repeats.", "note": "This is one small glass. Its step scatters from glass to glass by 0.6 to 1.2 V, depending on the layer, so only the mean of many is a prediction. A state's shares are as the DFT code divides it among the atoms, and another division would give other shares.", "zero_of_the_shifts": "The blank only adds HfO₂ to HfO₂, which should shift nothing, yet its vacuum step lies 0.26 ± 0.05 V from that of the stack with no layer, for an unknown cause. So the zero of these shifts is unsure by about that much, and those from the blank were mostly more negative than the measured ones.", "threshold_shift_of_all_cells_V": {"mean": 0.092, "standard_error": 0.076, "cells": 128, "mean_from_the_stack_with_no_layer": 0.357}, "r2SCAN": {"vacuum_step_hafnia_less_silica_eV": -1.937, "slab_gap_eV": 4.216, "highest_filled_state_shares": {"Si": 0.0, "O": 0.95, "Hf": 0.02, "Al": 0.0, "Zr": 0.02}, "lowest_empty_state_shares": {"Si": 0.0, "O": 0.4, "Hf": 0.59, "Al": 0.0, "Zr": 0.01}, "threshold_shift_V": 0.697, "largest_force_left_eV_per_angstrom": 0.082, "dopants": {"Al": {"effective_coordination_number": 4.04, "oxygen_bond_angstrom": 1.789, "share_of_its_oxygens_on_Si": 0.47, "share_of_its_oxygens_on_Hf": 0.4}, "Zr": {"effective_coordination_number": 5.01, "oxygen_bond_angstrom": 2.09, "share_of_its_oxygens_on_Si": 0.44, "share_of_its_oxygens_on_Hf": 0.56}}, "Si_O_Si_bridges": 39, "oxygens_on_one_Si": 18, "O_O_bonds": 0}, "structure_from_the_learned_potentials": {"cell_angstrom": [10.5, 10.5, 29.0], "elements": "Si Si O O O O Si Si O Si Si Si O O Si O O O O O Si Si Si O Si Si O O Si Si O Si O O O O O Si Si O O O O O O O O O O O Si O Si O O O Si O O O Si O O O O O O O O Si Si O O O O O Hf Hf Hf O O O Hf O O O O O Hf O Hf O Hf O O O O Hf O O Hf O Hf Hf Hf O O Hf Hf O Hf O O O O O Hf O O O O O Hf Hf Hf O Hf O Hf O O O O O O Hf O O O O O Hf O Hf O O Al O Al O O O O O Al Zr Zr Zr O O O O O Zr Al O", "tags": "1110111010001000001010101001111100010000111001100100101001011110011001011121111112121222212121211222122211121122221211122121211222111122222211211111111111111111111111", "positions_angstrom": [[0.267, 0.331, 10.976], [8.179, 0.997, 9.292], [2.054, 5.806, 9.698], [2.651, 1.291, 7.314], [0.261, 9.619, 12.05], [0.928, 8.283, 14.296], [5.856, 10.124, 13.407], [8.625, 1.405, 6.205], [7.639, 7.031, 12.609], [2.862, 2.906, 7.245], [1.826, 6.92, 8.598], [10.411, 3.842, 6.155], [5.383, 4.643, 13.709], [6.499, 3.457, 7.478], [7.624, 4.631, 7.522], [4.256, 3.054, 6.323], [7.015, 5.874, 6.698], [8.949, 10.359, 5.782], [5.264, 7.033, 11.955], [7.37, 8.236, 5.657], [0.447, 9.695, 13.669], [3.783, 0.12, 7.352], [2.905, 4.474, 10.122], [3.461, 9.398, 6.321], [6.677, 7.901, 11.684], [7.291, 8.768, 8.863], [8.755, 1.414, 7.848], [6.827, 9.313, 14.401], [8.334, 9.072, 14.964], [7.918, 3.902, 10.39], [8.857, 7.631, 17.988], [9.893, 2.874, 12.278], [2.096, 7.242, 5.452], [6.136, 8.044, 7.973], [7.091, 1.838, 5.719], [10.107, 6.291, 12.703], [9.135, 4.276, 7.068], [0.604, 6.722, 5.939], [6.324, 7.329, 6.509], [3.176, 3.6, 8.703], [8.378, 4.898, 14.19], [9.384, 0.319, 10.133], [7.594, 2.348, 9.97], [7.843, 4.937, 9.086], [9.776, 2.42, 5.573], [7.341, 7.911, 10.223], [1.546, 8.375, 9.223], [1.421, 3.504, 6.738], [3.222, 7.095, 7.774], [9.416, 3.878, 11.064], [3.409, 7.758, 6.296], [8.639, 8.682, 7.904], [4.752, 2.039, 16.441], [4.869, 7.239, 5.788], [3.229, 8.847, 11.166], [10.0, 7.893, 5.674], [8.78, 8.806, 6.255], [1.612, 0.241, 10.094], [7.026, 10.352, 9.111], [6.905, 4.284, 11.625], [8.747, 6.385, 13.601], [0.365, 1.744, 11.724], [2.002, 4.146, 11.465], [5.224, 0.85, 7.127], [3.758, 9.966, 8.813], [8.172, 0.782, 18.353], [4.366, 4.759, 10.703], [0.204, 5.249, 5.318], [0.657, 6.54, 7.556], [2.588, 9.471, 9.847], [5.748, 2.313, 6.606], [9.45, 9.996, 14.236], [3.542, 6.21, 16.133], [3.489, 8.774, 19.209], [7.904, 2.508, 23.676], [6.173, 2.459, 20.07], [7.548, 6.008, 18.092], [5.02, 4.204, 19.594], [5.005, 7.674, 19.574], [0.964, 9.351, 19.93], [6.391, 4.166, 18.122], [2.654, 6.012, 23.67], [10.138, 7.701, 19.557], [10.346, 2.51, 23.619], [1.421, 4.467, 18.29], [7.906, 6.006, 23.671], [2.647, 9.511, 23.674], [10.299, 7.763, 21.662], [9.05, 7.759, 23.249], [8.184, 9.591, 16.45], [6.463, 9.507, 22.149], [0.801, 2.75, 16.476], [9.051, 0.756, 23.251], [1.052, 6.159, 20.071], [7.577, 4.254, 21.86], [2.628, 9.14, 16.198], [6.04, 9.657, 19.855], [3.798, 0.759, 23.249], [5.05, 0.758, 21.664], [7.579, 0.755, 21.863], [2.002, 2.444, 18.088], [5.05, 7.757, 21.662], [3.798, 7.76, 23.246], [3.8, 4.26, 23.251], [9.878, 0.834, 19.545], [6.273, 5.965, 20.001], [0.902, 2.469, 19.94], [1.214, 6.012, 22.143], [7.64, 9.3, 18.278], [8.998, 5.906, 19.746], [6.464, 6.006, 22.148], [7.578, 7.759, 21.861], [5.05, 4.258, 21.666], [10.301, 0.759, 21.663], [8.967, 9.414, 19.815], [10.346, 6.011, 23.616], [1.28, 5.339, 12.938], [3.251, 0.716, 18.269], [3.657, 2.751, 19.586], [2.328, 7.763, 21.855], [2.329, 0.762, 21.858], [6.29, 7.741, 18.084], [6.463, 2.505, 22.149], [7.684, 2.616, 17.637], [1.211, 9.512, 22.144], [5.852, 2.965, 15.65], [4.867, 0.987, 19.532], [10.342, 9.512, 23.618], [1.214, 2.511, 22.146], [2.652, 2.511, 23.675], [0.212, 3.612, 13.496], [6.6, 5.901, 16.266], [8.355, 2.637, 15.714], [9.055, 4.542, 17.466], [5.088, 9.507, 23.617], [9.051, 4.256, 23.246], [5.094, 2.507, 23.623], [5.096, 6.011, 23.622], [7.899, 9.508, 23.682], [2.328, 4.261, 21.86], [3.825, 5.914, 19.141], [10.196, 4.323, 19.469], [10.3, 4.257, 21.661], [2.067, 9.57, 18.135], [6.241, 9.433, 11.972], [6.026, 1.221, 13.459], [5.408, 5.164, 11.992], [8.559, 2.247, 12.925], [2.141, 6.023, 18.669], [0.698, 0.655, 18.06], [4.065, 0.953, 15.54], [4.286, 9.428, 13.676], [8.777, 7.494, 14.814], [0.879, 5.487, 15.075], [3.769, 7.976, 12.523], [1.878, 7.181, 15.629], [5.04, 4.979, 15.723], [10.048, 3.887, 15.581], [5.733, 1.446, 17.651], [1.332, 7.412, 17.801], [2.802, 6.703, 13.31], [8.965, 2.756, 19.325], [1.613, 0.234, 14.072], [7.048, 3.031, 13.868], [3.071, 10.239, 14.856], [3.742, 3.237, 16.94]]}, "structure_after_r2SCAN": {"cell_angstrom": [10.5, 10.5, 29.0], "elements": "Si Si O O O O Si Si O Si Si Si O O Si O O O O O Si Si Si O Si Si O O Si Si O Si O O O O O Si Si O O O O O O O O O O O Si O Si O O O Si O O O Si O O O O O O O O Si Si O O O O O Hf Hf Hf O O O Hf O O O O O Hf O Hf O Hf O O O O Hf O O Hf O Hf Hf Hf O O Hf Hf O Hf O O O O O Hf O O O O O Hf Hf Hf O Hf O Hf O O O O O O Hf O O O O O Hf O Hf O O Al O Al O O O O O Al Zr Zr Zr O O O O O Zr Al O", "tags": "1110111010001000001010101001111100010000111001100100101001011110011001011121111112121222212121211222122211121122221211122121211222111122222211211111111111111111111111", "positions_angstrom": [[0.319, 0.383, 10.886], [8.185, 0.992, 9.288], [2.072, 5.812, 9.709], [2.651, 1.291, 7.314], [0.414, 9.669, 11.95], [0.97, 8.408, 14.28], [6.039, 10.264, 13.247], [8.625, 1.405, 6.205], [7.698, 7.014, 12.537], [2.862, 2.906, 7.245], [1.826, 6.92, 8.598], [10.411, 3.842, 6.155], [5.446, 4.816, 13.619], [6.499, 3.457, 7.478], [7.624, 4.631, 7.522], [4.256, 3.054, 6.323], [7.015, 5.874, 6.698], [8.949, 10.359, 5.782], [5.344, 7.142, 11.87], [7.37, 8.236, 5.657], [0.585, 9.806, 13.562], [3.783, 0.12, 7.352], [3.018, 4.523, 10.088], [3.461, 9.398, 6.321], [6.789, 7.944, 11.627], [7.291, 8.768, 8.863], [8.755, 1.414, 7.848], [6.969, 9.486, 14.3], [8.495, 9.229, 14.805], [7.98, 3.903, 10.354], [9.223, 7.696, 17.748], [10.033, 2.96, 12.161], [2.096, 7.242, 5.452], [6.136, 8.044, 7.973], [7.091, 1.838, 5.719], [10.239, 6.404, 12.604], [9.135, 4.276, 7.068], [0.604, 6.722, 5.939], [6.324, 7.329, 6.509], [3.176, 3.6, 8.703], [8.544, 4.991, 14.099], [9.389, 0.328, 10.136], [7.629, 2.353, 9.976], [7.843, 4.937, 9.086], [9.776, 2.42, 5.573], [7.439, 7.867, 10.174], [1.536, 8.368, 9.226], [1.421, 3.504, 6.738], [3.222, 7.095, 7.774], [9.505, 3.94, 10.952], [3.409, 7.758, 6.296], [8.639, 8.682, 7.904], [5.035, 2.126, 16.244], [4.869, 7.239, 5.788], [3.208, 8.891, 11.147], [10.0, 7.893, 5.674], [8.78, 8.806, 6.255], [1.618, 0.284, 9.952], [7.026, 10.352, 9.111], [6.981, 4.29, 11.618], [8.877, 6.478, 13.511], [0.474, 1.814, 11.595], [2.241, 4.199, 11.501], [5.224, 0.85, 7.127], [3.758, 9.966, 8.813], [8.535, 0.867, 18.225], [4.506, 4.892, 10.563], [0.204, 5.249, 5.318], [0.657, 6.54, 7.556], [2.572, 9.485, 9.812], [5.748, 2.313, 6.606], [9.576, 10.162, 14.04], [3.585, 6.162, 16.423], [4.114, 9.259, 18.991], [8.369, 2.589, 23.383], [6.589, 2.517, 19.731], [7.875, 6.124, 17.871], [5.331, 4.259, 19.344], [5.365, 7.784, 19.322], [1.492, 9.422, 19.694], [6.644, 4.276, 17.831], [3.119, 6.094, 23.377], [10.613, 7.759, 19.259], [10.81, 2.592, 23.326], [1.788, 4.545, 17.994], [8.371, 6.088, 23.378], [3.112, 9.593, 23.38], [10.764, 7.845, 21.369], [9.515, 7.841, 22.956], [8.441, 9.749, 16.288], [6.928, 9.589, 21.856], [1.062, 2.818, 16.229], [9.516, 0.838, 22.958], [1.524, 6.212, 19.741], [8.042, 4.336, 21.566], [2.989, 9.204, 15.947], [6.565, 9.724, 19.676], [4.262, 0.84, 22.956], [5.515, 0.839, 21.371], [8.044, 0.837, 21.57], [2.305, 2.535, 17.793], [5.515, 7.838, 21.369], [4.263, 7.842, 22.953], [4.265, 4.341, 22.957], [10.277, 0.942, 19.305], [6.696, 6.057, 19.713], [1.311, 2.55, 19.654], [1.679, 6.094, 21.85], [8.051, 9.381, 18.133], [9.422, 6.028, 19.528], [6.929, 6.088, 21.855], [8.043, 7.84, 21.568], [5.515, 4.34, 21.373], [10.766, 0.84, 21.37], [9.494, 9.494, 19.554], [10.812, 6.093, 23.323], [1.41, 5.458, 12.861], [3.603, 0.902, 17.868], [4.053, 2.751, 19.419], [2.793, 7.845, 21.562], [2.794, 0.844, 21.564], [6.651, 7.868, 17.858], [6.928, 2.586, 21.856], [7.975, 2.696, 17.606], [1.676, 9.594, 21.85], [6.048, 3.11, 15.411], [5.182, 0.989, 19.246], [10.807, 9.594, 23.325], [1.679, 2.593, 21.852], [3.118, 2.593, 23.382], [0.364, 3.739, 13.339], [6.761, 6.049, 16.087], [8.575, 2.714, 15.677], [9.367, 4.66, 17.29], [5.554, 9.589, 23.323], [9.516, 4.338, 22.953], [5.56, 2.589, 23.33], [5.561, 6.093, 23.329], [8.364, 9.59, 23.388], [2.794, 4.342, 21.566], [4.203, 6.057, 19.002], [10.612, 4.463, 19.219], [10.765, 4.339, 21.367], [2.485, 9.701, 17.913], [6.454, 9.505, 11.856], [6.193, 1.358, 13.228], [5.493, 5.272, 11.908], [8.73, 2.351, 12.868], [2.627, 6.086, 18.161], [1.064, 0.696, 17.794], [4.278, 1.14, 15.28], [4.478, 9.576, 13.494], [8.891, 7.643, 14.657], [1.102, 5.588, 14.929], [3.911, 8.109, 12.464], [2.114, 7.309, 15.419], [5.21, 5.075, 15.67], [10.209, 3.923, 15.434], [6.062, 1.498, 17.387], [1.669, 7.598, 17.605], [2.989, 6.886, 13.397], [9.372, 2.871, 19.152], [1.792, 0.308, 13.925], [7.158, 3.179, 13.657], [3.296, 10.392, 14.658], [4.078, 3.356, 16.803]]}, "run_times": ["melt and quench of 2 cells with the learned potential PET-MAD, 64 runs (166 atoms): 2,160 to 4,729 s each on 4 vCPUs (Intel Xeon).", "r²SCAN relaxation, 128 runs (166 atoms): 83 to 837 s each on 16 vCPUs (AMD EPYC, Intel Xeon).", "HSE06 single point, 4 runs (166 atoms): 379 to 714 s each on 16 vCPUs (AMD EPYC, Intel Xeon)."]}